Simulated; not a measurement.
{"formula": "Y2Ag6Al", "space_group": "P-3m1", "property": "plasma frequency and Fermi velocity", "method": {"name": "r²SCAN", "program": "The DFT code and BoltzTraP2 26.3.1", "known_error": "In our tests on 28 metals, its plasma frequencies missed the measured ones by 13% in the median and were mostly too high, most of all in the magnets Fe and FeSn, at 1.7 and 2.6 times the measured."}, "notes": ["BoltzTraP2 interpolated the bands from 1024 irreducible k-points. The sums over the Fermi surface are at 300 K, without spin–orbit coupling. The plasma frequency is Drude's, unscreened. All electrons are taken to have one mean free path λ, which isn't calculated. Correlations that make electrons heavier are left out."], "structure": {"cell": {"a": 5.874, "c": 6.074}, "sites": [["Y", "2d", "1/3", "2/3", 0.1415], ["Ag", "6i", 0.175, 0.825, 0.6773], ["Al", "1a", 0, 0, 0]], "relaxed_in": "r²SCAN", "starting_structure": "a calculated one from the Alexandria database"}, "values": {"plasma_frequency_eV": 4.39, "rms_fermi_velocity_1e5_m_per_s": 6.11, "resistivity_times_mean_free_path_1e-16_ohm_m2": 17.4, "lowest_plasma_frequency_eV": 4.0, "highest_plasma_frequency_eV": 5.08, "resistivity_times_mean_free_path_along_best_axis_1e-16_ohm_m2": 14.0, "resistivity_times_mean_free_path_along_worst_axis_1e-16_ohm_m2": 19.8}, "ground_state": {"method": "r²SCAN", "program": "dft", "energy_above_hull_meV_per_atom": 66, "magnetic_order": "none"}, "notes_on_the_results": {"notes": ["The plasma frequency is 4.00 eV in the ab plane and 5.08 along c, with a root mean square of 4.39. On their own k-mesh, these sums have 0.40 states per eV and atom at the Fermi level.", "The resistivity times λ is 19.8 × 10⁻¹⁶ Ω m² in the ab plane and 14.0 along c, with a harmonic mean of 17.4."]}, "run_times": {"this_property": ["r²SCAN single point with band energies (9 atoms, 336 k-points, bands at 62 k-points): 12 s on 4 vCPUs (AMD EPYC).", "r²SCAN single point with band energies, 7 runs (9 atoms, 336 k-points): from 9 s (bands at 146 k-points) to 17 s (bands at 320 k-points) on 16 vCPUs (AMD EPYC), summing to 1.7 min.", "BoltzTraP2, band interpolation and Boltzmann transport, 4 runs (9 atoms, 6 bands): from 7 s (62 irreducible k-points) to 12 s (1,024 irreducible k-points) on 4 vCPUs (AMD EPYC), summing to 35 s.", "Together these used 30 vCPU-minutes."]}}